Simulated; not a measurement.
{"material": "amorphous Si₈₅Ge₁₅ oxide", "family": "silicate glasses and oxynitrides", "design": {"base": "Si", "second": "Ge", "second_percent": 15, "third": null, "third_percent": 0, "fourth": null, "fourth_percent": 0, "nitrogen": 0}, "nominal_atomic_percent": {"Ge": 5.0, "O": 66.67, "Si": 28.33}, "method": "One cell of this glass, which learned potentials quenched from the melt and DFT then relaxed. One cell's values scatter about the glass's. Springs kept the hot anions from pairing. So fast a quench leaves more disorder than a real glass has, and the composition may really crystallise or unmix. VASP then calculated the cells in r²SCAN+rVV10 at one k-point, without spin. A cell counts as relaxed if no force is over 0.15 eV/Å. A learned potential proposes how the ions follow a strain or a field, and directions in which it slides are pinned. That can leave one cell's modulus a fifth too high. The moduli are Voigt's averages, an upper bound. Neighbours are counted within 1.32 times the cation's usual distance to its three nearest anions, and their means are over the cations. The mean bond length averages each kind of bond's median. The formation energy is from the elements' crystals and molecules, whose runs had their own cutoff and k-meshes, with no correction. The electrons' responses are plain r²SCAN's. The spectrum is of independent electrons on a finer mesh, with the empty bands raised by HSE06's shift. Tauc's line is fitted where α is 30,000 to 100,000 per cm, and no gap is given where it ends well below the cells' lowest transitions. The index is at 633 nm, from ε∞ in a finite field, with that spectrum's dispersion.", "check_against_measurements": {"summary": "Against measurements on dense films and bulk glasses of oxides and oxynitrides, this method's mean error, and its root-mean-square error in a change, were: density 1% low and 5% (45 cases); Young's modulus 18% low and 21% (29 cases); index 1% high and 3% (34 cases); dielectric constant κ 3% low and 37% (76 cases); Tauc gap 13% low and 23% (31 cases, and 1 with no value). Over amorphous materials of all sorts, they were 1% high and 2% for 50 bond lengths, and 1% high and 13% for 53 coordination numbers. No formation energy or thermal conductivity was compared.", "properties": {"density": {"bar": "met", "least_change_taken_as_resolved": "12%"}, "Young's modulus": {"bar": "missed, with an error in a change of 21% (23% among films), against a bar of 11% and 64% for predicting no change", "least_change_taken_as_resolved": "26%"}, "refractive index": {"bar": "missed, with an error in a change of 4.1% among films, against a bar of 3.5% and 19% for predicting no change", "least_change_taken_as_resolved": "7%"}, "dielectric constant κ": {"bar": "missed, with an error in a change of 37% (45% among films), against a bar of 15% and 90% for predicting no change", "least_change_taken_as_resolved": "57%"}, "Tauc gap": {"bar": "missed, with an error in a change of 23%, against a bar of 9% and 39% for predicting no change", "least_change_taken_as_resolved": "26%"}, "mean bond length": {"bar": "missed, with an error in a change of 2.7% among films, against a bar of 2% and 22% for predicting no change", "least_change_taken_as_resolved": "4%"}, "mean coordination number": {"bar": "missed, with an error in a change of 13% (15% among films), against a bar of 10% and 69% for predicting no change", "least_change_taken_as_resolved": "17%"}}}, "atoms_in_the_cell": {"Ge": 5, "O": 66, "Si": 28}, "density_g_per_cm3": 2.354, "youngs_modulus_gpa": 66.98, "mean_coordination": 4.03, "mean_bond_length_angstrom": 1.638, "formation_energy_ev_per_atom": -2.757, "bulk_modulus_gpa": 42.048, "shear_modulus_gpa": 27.128, "failures": [], "structure_from_the_learned_potential": {"cubic_cell_side_angstrom": 11.595, "positions_angstrom": {"Ge": [[3.479, 10.582, 2.191], [7.739, 8.068, 6.971], [0.571, 7.693, 9.168], [3.698, 3.642, 0.176], [10.583, 5.208, 8.41]], "O": [[7.446, 6.953, 8.273], [2.663, 11.581, 3.41], [3.046, 11.108, 0.585], [0.478, 2.668, 9.324], [7.755, 0.634, 6.004], [9.349, 5.253, 0.48], [7.549, 9.674, 2.845], [1.05, 10.731, 6.213], [5.769, 10.308, 4.696], [3.835, 9.53, 6.251], [3.681, 1.952, 11.44], [10.21, 1.145, 9.599], [8.957, 7.12, 6.123], [10.58, 10.946, 7.781], [8.126, 0.143, 8.564], [8.099, 7.224, 1.785], [8.928, 4.752, 8.178], [2.964, 8.953, 2.509], [3.318, 4.967, 8.164], [11.547, 8.423, 10.596], [9.424, 8.064, 3.817], [11.019, 8.797, 5.84], [1.796, 1.637, 1.61], [2.126, 2.965, 7.103], [4.53, 6.855, 2.63], [4.618, 6.352, 10.035], [2.004, 6.841, 9.633], [10.718, 0.635, 0.286], [6.749, 7.488, 3.983], [6.087, 8.384, 6.478], [6.965, 0.649, 3.482], [10.353, 11.559, 5.247], [0.041, 1.584, 6.871], [6.641, 2.798, 5.021], [10.174, 9.665, 0.896], [9.541, 10.072, 9.978], [10.848, 3.039, 11.488], [0.548, 10.939, 2.112], [5.93, 10.902, 7.273], [4.284, 7.094, 5.159], [0.197, 1.426, 3.692], [2.913, 4.296, 1.651], [3.721, 7.429, 7.794], [2.501, 4.642, 10.887], [9.747, 0.018, 2.666], [0.361, 5.208, 0.905], [9.098, 2.008, 4.224], [2.127, 5.307, 5.786], [6.961, 6.22, 11.315], [4.381, 3.828, 6.045], [1.108, 8.967, 8.089], [11.473, 4.204, 7.325], [11.069, 6.874, 8.048], [6.765, 4.9, 6.639], [5.213, 10.698, 2.199], [11.364, 6.467, 4.949], [1.983, 6.712, 3.514], [8.286, 9.724, 6.944], [2.438, 6.823, 0.986], [11.023, 5.3, 10.084], [1.271, 0.928, 10.75], [6.509, 4.703, 9.22], [5.31, 4.209, 11.499], [1.883, 7.936, 5.843], [9.088, 7.712, 11.031], [5.74, 5.109, 4.233]], "Si": [[7.538, 11.183, 7.196], [1.385, 6.468, 4.968], [0.814, 9.177, 6.537], [11.363, 1.691, 10.638], [5.841, 5.391, 10.526], [6.407, 10.745, 3.279], [7.431, 5.321, 8.054], [7.601, 1.55, 4.679], [10.081, 8.984, 11.03], [5.886, 4.129, 5.514], [5.42, 9.845, 6.173], [1.288, 0.639, 2.775], [0.631, 2.805, 7.759], [5.365, 6.648, 3.994], [11.312, 0.067, 6.535], [2.999, 7.358, 2.395], [7.963, 8.127, 3.089], [10.764, 4.625, 11.54], [10.177, 7.599, 5.163], [2.992, 4.258, 6.752], [10.252, 0.891, 3.927], [2.419, 0.981, 0.245], [8.401, 6.57, 0.349], [9.644, 11.381, 9.043], [3.396, 6.348, 8.98], [1.954, 5.292, 0.717], [10.672, 11.132, 1.407], [3.567, 7.944, 6.311]]}}, "structure_relaxed_by_dft": {"cubic_cell_side_angstrom": 11.587, "positions_angstrom": {"Ge": [[3.471, 10.577, 2.2], [7.724, 8.056, 6.968], [0.579, 7.69, 9.163], [3.695, 3.634, 0.196], [10.581, 5.204, 8.395]], "O": [[7.442, 6.947, 8.283], [2.671, 0.008, 3.417], [3.027, 11.085, 0.588], [0.47, 2.664, 9.299], [7.757, 0.629, 6.004], [9.341, 5.244, 0.47], [7.543, 9.676, 2.834], [1.05, 10.719, 6.193], [5.764, 10.291, 4.687], [3.821, 9.518, 6.238], [3.685, 1.945, 11.448], [10.197, 1.14, 9.602], [8.944, 7.104, 6.123], [10.567, 10.938, 7.77], [8.114, 0.134, 8.566], [8.098, 7.217, 1.787], [8.924, 4.748, 8.172], [2.953, 8.955, 2.546], [3.31, 4.948, 8.17], [11.55, 8.431, 10.591], [9.412, 8.073, 3.824], [11.008, 8.781, 5.847], [1.782, 1.632, 1.601], [2.124, 2.952, 7.087], [4.529, 6.859, 2.613], [4.617, 6.343, 10.029], [2.004, 6.831, 9.634], [10.746, 0.63, 0.287], [6.742, 7.493, 3.981], [6.071, 8.374, 6.476], [6.959, 0.658, 3.49], [10.343, 11.533, 5.228], [0.026, 1.581, 6.844], [6.64, 2.8, 5.039], [10.169, 9.66, 0.901], [9.54, 10.057, 9.966], [10.86, 3.04, 11.474], [0.544, 10.929, 2.144], [5.918, 10.896, 7.267], [4.282, 7.081, 5.145], [0.195, 1.442, 3.696], [2.917, 4.307, 1.67], [3.711, 7.408, 7.779], [2.494, 4.624, 10.886], [9.733, 0.045, 2.653], [0.361, 5.213, 0.905], [9.096, 2.019, 4.238], [2.123, 5.308, 5.798], [6.962, 6.214, 11.298], [4.379, 3.84, 6.037], [1.114, 8.966, 8.083], [11.461, 4.198, 7.3], [11.071, 6.87, 8.034], [6.755, 4.924, 6.629], [5.205, 10.709, 2.195], [11.349, 6.458, 4.937], [1.987, 6.697, 3.512], [8.276, 9.714, 6.938], [2.437, 6.83, 0.98], [11.024, 5.304, 10.071], [1.286, 0.933, 10.718], [6.504, 4.687, 9.215], [5.303, 4.211, 11.505], [1.878, 7.923, 5.834], [9.09, 7.703, 11.025], [5.745, 5.103, 4.215]], "Si": [[7.525, 11.171, 7.194], [1.379, 6.456, 4.964], [0.817, 9.164, 6.529], [11.364, 1.692, 10.622], [5.838, 5.38, 10.52], [6.402, 10.744, 3.275], [7.422, 5.318, 8.051], [7.597, 1.555, 4.688], [10.079, 8.977, 11.026], [5.883, 4.139, 5.508], [5.407, 9.839, 6.166], [1.29, 0.648, 2.788], [0.626, 2.796, 7.733], [5.364, 6.644, 3.979], [11.301, 0.057, 6.519], [2.993, 7.359, 2.395], [7.958, 8.129, 3.086], [10.763, 4.628, 11.529], [10.164, 7.586, 5.165], [2.99, 4.252, 6.751], [10.243, 0.899, 3.926], [2.419, 0.973, 0.24], [8.396, 6.564, 0.349], [9.634, 11.369, 9.036], [3.393, 6.338, 8.976], [1.957, 5.295, 0.721], [10.67, 11.125, 1.413], [3.566, 7.929, 6.298]]}}, "run_times": ["melt and quench on the learned potential PET-MAD-S 1.6 (with VASP's single points, to correct its pressure), 6 runs (99 atoms): 6,805 to 8,438 s each on 4 vCPUs (AMD EPYC).", "r²SCAN+rVV10 relaxation in VASP, 6 runs (99 atoms): 420 to 980 s each on 16 vCPUs (AMD EPYC).", "r²SCAN response to a field in VASP, 4 runs (99 atoms): 1,297 to 1,953 s each on 16 vCPUs (AMD EPYC).", "r²SCAN+rVV10 force constants in VASP, 4 runs (99 atoms): 643 to 1,640 s each on 16 vCPUs (AMD EPYC).", "r²SCAN+rVV10 elastic constants in VASP, 6 runs (99 atoms): 1,588 to 2,943 s each on 16 vCPUs (AMD EPYC).", "HSE06 levels in VASP, 4 runs (99 atoms): 151 to 218 s each on 16 vCPUs (AMD EPYC).", "r²SCAN optical spectrum in VASP, 4 runs (99 atoms): 483 to 1,256 s each on 16 vCPUs (AMD EPYC, Intel Xeon).", "r²SCAN response to a field in VASP (again, by damped steps, as the Born charges had missed their sum rule), 3 runs (99 atoms): 1,747 to 2,815 s each on 16 vCPUs (AMD EPYC, Intel Xeon)."]}